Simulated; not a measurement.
{"formula": "GdFeO4", "space_group": "I4_1/amd", "property": "effective masses", "method": {"name": "r²SCAN+U without spin–orbit coupling or phonons, as the bare bands' conductivity masses, averaged over each edge's carriers at 300 K", "program": "The DFT code and BoltzTraP2 26.3.1", "known_error": "We have no test on magnets, whose masses depend strongly on the functional and the U."}, "notes": ["A carrier's mass is the harmonic mean over directions.", "The distance to the next band is the least at one k-point, among the states within 0.1 eV of the edge.", "A density-of-states mass is that of one band with both spins which would hold as many carriers.", "Spin–orbit coupling on its heavy atoms can change the masses markedly.", "The moments are held in their order, which a real crystal may have lost at 300 K. Another order, even of nearly the same energy, can halve or double a heavy mass.", "These masses can depend strongly on the U, and with the same U two codes differed by a quarter in one of our tests. Real carriers in such a crystal may hop as small polarons, which are left out.", "Coordinates of k are in the reciprocal axes of the conventional cell.", "The remaining notes are on the crystal's structure and ground state.", "In our tests on oxides, the gap in r²SCAN with a U missed measured ones by 0.5 eV on average, and was about as often too wide as too narrow.", "r²SCAN+U can choose the wrong magnetic order, or give one to a crystal that really has none."], "caution": "Some of these results are doubtful; see the notes after them.", "values": {"electron_mass_mₑ": 1.6, "electron_masses_by_direction_mₑ": {"in the ab plane": 1.5, "along c": 1.8}, "electron_density_of_states_mass_mₑ": 3.5, "effective_density_of_conduction_states_at_300_K_per_cm3": 1.7e+20, "conduction_bottom_at": "near k = (0.67, 0, 0)", "distance_to_the_next_conduction_band_of_its_spin_eV": 0.0, "distance_to_the_conduction_bottom_of_the_other_spin_eV": 1.08, "hole_mass_mₑ": 1.2, "hole_masses_by_direction_mₑ": {"in the ab plane": 2.2, "along c": 0.6}, "hole_density_of_states_mass_mₑ": 0.94, "effective_density_of_valence_states_at_300_K_per_cm3": 2.3e+19, "valence_top_at": "Γ", "distance_to_the_next_valence_band_of_its_spin_eV": 0.57, "distance_to_the_valence_top_of_the_other_spin_eV": 1.14}, "structure": {"origin_choice": 2, "cell": {"a": 7.133, "c": 6.42}, "sites": [["Gd", "4a", 0, 0.75, 0.125], ["Fe", "4b", 0, 0.25, 0.375], ["O", "16h", 0, 0.0753, 0.1917]], "relaxed_in": "r²SCAN+U (U = 2.5 eV on Fe)", "starting_structure": "a guess, made by putting other elements into a structure that a learned potential had relaxed, and scaling its cell"}, "ground_state": {"method": "r²SCAN+U", "program": "dft", "energy_above_hull_meV_per_atom": 201, "magnetic_order": "ferromagnetic"}, "notes_on_the_results": {"notes": ["The gap of these bands, 0.32 eV, is well under HSE06's, 1.59, but HSE06 can overstate the gaps of such compounds, so either may be the nearer.", "The real crystal may be a metal, without these band edges.", "The remaining notes are on the crystal's structure and ground state.", "The gap depends on the magnetic order: on the k-points of the final runs in r²SCAN+U, an order with opposed spins at +7.2 meV per Gd or Fe atom has a gap about 0.4 eV wider than the given order's."]}, "run_times": {"this_property": ["r²SCAN+U single point with band energies, 6 runs (12 atoms, 256 k-points, spin-polarised): from 16 s to 41 s (both of those: bands at 320 k-points) on 16 vCPUs (Intel Xeon), summing to 2.4 min.", "BoltzTraP2, band interpolation and Boltzmann transport (12 atoms, 5 bands, 573 irreducible k-points): 17 s on 4 vCPUs (AMD EPYC).", "Together these used 40 vCPU-minutes."]}}